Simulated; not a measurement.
{"what": "The least recoil energy that knocks HfBr off a surface, as in sputtering and in the ion step of plasma atomic layer etching", "surface": "amorphous HfO₂ with 6.7 OH per nm², then modified (OH replaced by Br: 6 in the cell, or 5.0 per nm²)", "kick": "It's given to the group HfBr, led by its Hf, with ligands that it shared with its neighbours, along the outward normal. All its atoms get the same velocity, whereas a real collision usually hits one. Of a recoil of the Hf alone, only 69% would be the motion of the group as a whole, so its threshold could be quite different.", "series": "Other records change the material, its ending, the modifier, its coverage, the kicked atoms or the angle.", "method": "Born–Oppenheimer molecular dynamics in plane-wave PAW DFT, with r²SCAN in VASP, a cutoff of 400 eV and no dipole correction. It has Γ alone, Gaussian smearing of 0.08 eV, whose free energy it follows, and the PAW files Br, H, Hf_pv and O.", "search": "The kicked atoms are given one common velocity, and the rest start still, at 0 K. Velocity Verlet moves them on VASP's forces, with no thermostat and a time step that keeps each move under about 0.1 Å. As bonds stretch, the electrons are solved again from spin-polarised starts, and a lower state is taken. A trial near the threshold then goes back to about where that state became the lower. The energy that it still gains is added to the outward motion of the kicked atoms and their ligands. A trial ends once the leading atom has turned back, or has come clear, with whatever it carries, by 2.5 Å more than the covalent radii's sum and at least 4 Å, or by 0.8 Å less once it's over the whole slab and pulled by under 0.2 eV/Å. One that does neither in 1.6 ps or 700 steps, or that nears the slab's next image, counts as not leaving. One that is clear counts as leaving if it has energy to spare. That is its kinetic energy along the normal, less the binding that remains and the numerical drift of the total energy, of which a hot molecule, or one with atoms that weren't kicked, is charged only its rise's share. The binding comes from the slab and the fragment calculated apart, each neutral and as it stands. Kicks are tried until one that takes it off and one that doesn't lie within 6%. That assumes that a stronger kick never does less, which can fail where the atom runs into others or can take them with it.", "limits": "This is one site and one direction, and counts only the first flight. What leaves is taken to be neutral, and the electrons stay in their lowest state that was found. Their total spin is free to change, which a real flight may be too quick for, and would then cost more. There are no vibrations, which would spread the threshold, and no spin–orbit coupling, which would lower it for a heavy open-shell atom. It isn't the ion energy at which sputtering begins, since an ion passes on only part of its energy, and that has to be turned outwards.", "check_against_measurements": "Three thresholds in r²SCAN were checked against electron-beam damage. A threshold's largest part is the energy to free an atom, which was checked by 24 elements' cohesive energies, without zero-point or spin–orbit terms. In r²SCAN those are a mean of 0.36 eV (6%) off, and the differences between elements 0.51 eV (25%), of which 94% have the right sign. The three thresholds meet the marks that were set beforehand, and those differences miss theirs, of 20%. Neither check has a surface of this sort, so it's unchecked.", "slab": "Hf₂₈Br₆H₈O₅₇, over 119 Å². The slab was cut from a glass that the learned potential PET-MAD-S 1.6 quenched from the melt, and that r²SCAN+rVV10 relaxed to zero stress. Its lower part is held, and carries three split water molecules. That potential placed the water, and annealed the slab, and r²SCAN+rVV10 then chose among several forms. Of the surface before its modification: This is one patch of 1.2 nm² of one glass, whose sites differ from each other and from other patches'. The modified layer is the lowest, in r²SCAN+rVV10 in our DFT code, of those that learned potentials proposed after 6,835 trial structures. A plasma leaves a layer that is less ordered, and often thicker. Its lattice is r²SCAN+rVV10's, from our DFT code. Its free atoms were relaxed in r²SCAN in VASP, to a largest force of 0.03 eV/Å.", "threshold_in_r²SCAN": {"no_threshold": "The search was stopped unfinished, for want of computing time. A kick of 18.17 eV took the Hf off, as HfBr₂O. The threshold may be much lower."}, "the_kicked_atoms": {"about": "In r²SCAN, before the kick. Bonds are judged by distance, up to 1.25 times the covalent radii's sum, but none is counted between a compound's cations, and only one for an H on a non-metal. Bader's charges scatter by about 0.1 e between like atoms.", "kicked_mass_Da": 258.4, "depth_of_the_Hf_under_the_highest_atom_Å": 4.67, "bonds_to_the_rest_Å": {"Hf–O": [2.03, 2.05, 2.06, 2.1, 2.12], "Hf–Br": [3.14], "Br–Hf": [2.9, 2.95]}, "bonds_within_the_group_Å": {"Hf–Br": [2.78]}, "in_the_way": "Going straight, a kicked Hf would pass 2.59 Å from Br 93. They're 3.14 Å apart at rest, and their covalent radii sum to 2.95. That atom is carried off too.", "Bader_charges_e": {"the_kicked_Hf": 2.55, "the_whole_group": 1.92, "mean_of_the_atoms_that_hold_it": {"Br": -0.69, "Hf": 2.5, "O": -1.3}}, "the_slab's_gap_on_these_k_points_eV": 4.01}, "frozen_removal_energy": {"about": "The energy to take the kicked atoms far away with every atom frozen, theirs and the slab's, as single points on the r²SCAN structure. The slab and the free atoms are each neutral, and each the lowest that a few starting spins led to. The other methods start from r²SCAN's electronic states, and only rVV10 has long-range dispersion. Nothing relaxes, so it's more than a desorption energy.", "eV": {"r²SCAN": 20.93, "r²SCAN+rVV10": 21.47, "PBEsol": 20.72, "RPBE": 17.9, "HSE06": 20.95}, "the_methods": "agree that it costs energy", "spread_eV": 3.57, "spread_%_of_r²SCAN's": 17.1, "moments_in_r²SCAN_μB": {"free HfBr": 1, "the slab that is left": 3.0}}, "trials_in_r²SCAN": [{"kick_eV": 17.14, "outcome": "the Hf was still attached when the time ran out", "after_fs": 867, "steps_calculated": 701, "highest_rise_of_the_group's_centre_Å": 6.89, "drift_of_the_total_energy_%_of_the_kick": 13.4}, {"kick_eV": 18.17, "outcome": "HfBr₂O leaves", "after_fs": 641, "steps_calculated": 429, "highest_rise_of_the_group's_centre_Å": 7.75, "binding_that_remains_eV": 0.13, "spare_eV": 0.34, "drift_of_the_total_energy_%_of_the_kick": 6.8}, {"kick_eV": 19.17, "outcome": "HfBr₂O leaves", "after_fs": 606, "steps_calculated": 454, "highest_rise_of_the_group's_centre_Å": 8.72, "binding_that_remains_eV": 0.08, "spare_eV": 1.23, "drift_of_the_total_energy_%_of_the_kick": 8.5}, {"kick_eV": 21.44, "outcome": "HfBr₂O leaves", "after_fs": 348, "steps_calculated": 232, "highest_rise_of_the_group's_centre_Å": 7.11, "kinetic_energy_along_the_normal_eV": 4.13, "binding_that_remains_eV": 0.16, "spare_eV": 3.7, "drift_of_the_total_energy_%_of_the_kick": 3.6}, {"kick_eV": 29.6, "outcome": "HfBr₂O leaves", "after_fs": 258, "steps_calculated": 176, "highest_rise_of_the_group's_centre_Å": 7.52, "kinetic_energy_along_the_normal_eV": 9.56, "binding_that_remains_eV": 0.06, "spare_eV": 9.12, "drift_of_the_total_energy_%_of_the_kick": 2.8}], "the_slowest_flight_that_left": {"about": "In r²SCAN, after the kick of 18.17 eV. The rise, the kinetic energy and the pull are along the normal, for the centre of mass of the kicked atoms with any ligands that hung on them, less any that have broken away. Their moment is that within the PAW spheres, which hold only part of it.", "columns": ["fs", "rise_Å", "kinetic_energy_eV", "the_cell's_potential_energy_eV", "pull_back_eV_per_Å", "moment_μB"], "rows": [[14.8, 0.54, 16.42, 1.56, 5.14, 0.0], [29.8, 1.04, 13.65, 3.29, 5.5, 0.0], [46.3, 1.54, 11.21, 4.71, 3.99, 0.0], [64.3, 2.04, 9.19, 6.28, 4.94, 0.0], [83.8, 2.51, 6.75, 8.06, 4.58, 0.0], [107.8, 3.01, 5.03, 10.19, 3.65, 0.0], [136.3, 3.5, 3.36, 10.96, 1.09, 0.0], [170.8, 4.01, 2.07, 11.85, 3.2, 0.0], [214.3, 4.52, 1.76, 11.6, -0.77, 0.0], [257.8, 5.01, 1.41, 12.26, -0.06, 0.0], [311.8, 5.51, 1.05, 12.83, -0.15, 0.0], [364.3, 6.01, 1.55, 12.91, -0.43, 0.0], [410.8, 6.51, 1.28, 12.54, 1.36, 0.0], [473.75, 7.01, 0.44, 13.38, 2.67, 0.0], [567.57, 7.5, 0.3, 13.62, 1.65, 0.0]], "hardest_pull_eV_per_Å": 5.63, "at_a_rise_of_Å": 0.79, "as_HfBr₂O_comes_clear": {"angle_from_the_normal_deg": 20, "kinetic_energy_of_its_sideways_motion_eV": 0.1, "kinetic_energy_of_its_rotation_and_vibration_eV": 1.34, "kinetic_energy_of_the_slab_eV": 3.91, "largest_move_of_an_atom_of_the_slab_Å": 3.53}}, "tests_of_the_method": {"The frozen removal energy in r²SCAN on a shifted 2×2 mesh": {"eV": 20.98, "difference_eV": 0.05, "difference_%": 0.2}}, "structure": {"about": "In Å, with atoms counted from 0.", "cell": [[11.045, 0.0, 0.0], [-0.301, 10.819, 0.0], [0.0, 0.0, 27.8]], "symbols": ["O", "O", "O", "Hf", "Hf", "O", "O", "O", "Hf", "O", "Hf", "Hf", "O", "O", "O", "O", "O", "Hf", "O", "Hf", "Hf", "O", "O", "O", "O", "O", "O", "Hf", "O", "O", "Hf", "O", "Hf", "Hf", "O", "Hf", "O", "O", "O", "Hf", "O", "H", "H", "O", "H", "H", "O", "H", "H", "O", "Hf", "O", "O", "O", "O", "O", "Hf", "Hf", "O", "O", "Hf", "O", "O", "Hf", "O", "O", "O", "O", "Hf", "O", "Hf", "O", "Hf", "O", "O", "O", "O", "Hf", "O", "Hf", "O", "Hf", "Hf", "O", "O", "O", "Hf", "O", "O", "O", "Hf", "H", "H", "Br", "Br", "Br", "Br", "Br", "Br"], "positions": [[4.261, 1.958, 4.916], [9.528, 8.735, 4.066], [10.165, 4.413, 4.75], [1.026, 4.792, 4.981], [-0.088, 9.996, 4.558], [4.146, 7.474, 2.655], [6.901, 8.256, 4.61], [1.971, 3.436, 3.627], [3.057, 7.979, 4.209], [5.046, 4.194, 6.951], [2.333, 1.742, 4.914], [5.618, 2.347, 6.356], [9.872, 0.572, 5.287], [7.57, 2.533, 5.751], [1.544, 9.102, 3.87], [0.983, 5.385, 6.872], [2.018, 6.307, 4.3], [8.725, 8.243, 5.782], [9.403, 6.454, 6.39], [8.717, 4.309, 6.109], [5.617, 9.168, 6.042], [10.53, 9.066, 6.431], [4.279, 2.08, 8.061], [5.564, 0.263, 6.567], [1.72, 0.124, 5.932], [3.958, 7.954, 6.117], [6.887, 7.56, 6.973], [8.797, 1.012, 6.78], [7.66, 9.826, 6.836], [9.74, 2.813, 7.216], [-0.152, 6.857, 7.828], [7.726, 4.499, 7.956], [0.732, 10.249, 7.7], [0.517, 3.438, 7.92], [1.548, 3.061, 6.13], [6.206, 5.764, 7.69], [1.466, 8.172, 7.661], [6.846, 1.814, 8.203], [5.192, 9.052, 8.168], [3.387, 7.977, 8.179], [6.962, 5.309, 5.578], [6.879, 6.044, 4.958], [6.892, 8.544, 3.691], [1.034, 0.885, 3.479], [0.503, 1.544, 3.021], [2.618, 3.776, 3.006], [4.565, 9.685, 4.312], [4.377, 10.627, 4.22], [3.936, 6.808, 2.0], [4.175, 6.142, 8.397], [4.044, 3.925, 8.782], [9.383, 8.097, 8.794], [9.974, 0.171, 8.228], [10.333, 5.079, 8.684], [5.781, 4.345, 9.603], [2.819, 10.199, 8.578], [5.158, 0.302, 8.661], [7.37, 8.706, 8.748], [1.007, 1.47, 8.319], [3.781, 2.95, 10.758], [7.431, 3.191, 9.571], [-0.011, 3.12, 10.035], [0.42, 6.944, 9.939], [4.783, 5.355, 13.331], [6.733, 6.888, 9.429], [0.443, 9.909, 9.695], [4.395, 0.316, 10.588], [6.653, 10.426, 9.568], [10.752, 1.057, 9.941], [8.293, 4.765, 10.718], [10.336, 5.087, 10.696], [8.83, 1.748, 10.18], [2.242, 10.142, 10.702], [2.099, 4.035, 9.178], [6.523, 1.899, 11.025], [7.935, 8.678, 10.886], [3.028, 8.172, 10.236], [10.166, 8.588, 10.73], [6.274, 6.332, 12.628], [7.576, 6.623, 11.223], [5.677, 3.545, 12.914], [7.934, 0.232, 11.153], [4.8, 1.764, 11.972], [1.555, 1.169, 11.037], [9.589, 10.52, 11.283], [1.159, 5.101, 11.566], [1.799, 3.203, 11.099], [9.566, 6.806, 11.638], [3.784, 5.826, 11.492], [0.955, 8.696, 11.817], [1.928, 6.98, 11.418], [4.403, 6.045, 10.774], [6.643, 3.558, 12.831], [-0.786, 3.251, 12.882], [5.378, 5.415, 15.766], [6.885, 0.166, 13.525], [3.403, -0.229, 13.293], [2.87, 3.207, 13.666], [2.653, 6.941, 14.027]], "held_atoms": [0, 1, 2, 3, 4, 5, 6, 7, 8, 9, 10, 11, 12, 13, 14, 15, 16, 17, 18, 19, 20, 21, 22, 23, 24, 25, 26, 27, 28, 29, 30, 31, 32, 33, 34, 35, 36, 37, 38, 39, 40, 41, 42, 43, 44, 45, 46, 47, 48], "kicked_atoms": [86, 97], "direction_of_the_kick": [0, 0, 1], "moves_of_over_0.2_Å_by_the_end_of_the_trial_at_18.17_eV": {"O 52": [-0.29, 0.11, 0.19], "O 54": [-0.21, -0.04, 0.21], "O 59": [-0.83, 2.0, 9.66], "O 61": [-0.21, 0.06, -0.07], "Hf 63": [-0.17, -0.15, 0.13], "O 65": [-0.1, -0.24, -0.1], "Hf 70": [0.15, -0.04, -0.14], "O 71": [-0.12, 0.01, 0.28], "Hf 72": [-0.31, -0.11, 0.02], "O 74": [-0.21, -0.23, 0.19], "O 75": [-0.2, -0.01, 0.1], "O 76": [-0.02, -0.23, -0.04], "Hf 77": [-0.21, -0.04, -0.06], "O 78": [-0.3, -0.35, -0.19], "Hf 79": [-0.18, -0.13, 0.02], "O 80": [-1.22, 0.01, -0.87], "Hf 81": [-0.06, -0.21, 0.02], "Hf 82": [-0.07, -0.39, 0.23], "O 83": [-0.26, -0.26, 0.18], "O 85": [-0.13, 0.09, 0.15], "Hf 86": [-0.08, 0.83, 8.66], "O 88": [-0.46, 0.98, 1.47], "O 89": [-0.25, -0.05, 0.1], "H 91": [-1.51, 0.98, 3.04], "H 92": [-1.48, 0.2, -1.49], "Br 93": [2.86, -1.59, 6.37], "Br 94": [0.66, -1.4, -0.5], "Br 95": [-0.41, -0.63, -0.03], "Br 96": [-0.37, 0.19, 0.2], "Br 97": [-2.61, 3.04, 5.72], "Br 98": [-0.15, -1.98, 1.24]}}, "run_times": ["r²SCAN relaxation in VASP (99 atoms): 842 s on 16 vCPUs (AMD EPYC).", "single point in VASP (r²SCAN), 8 runs (95 to 99 atoms): 312 to 1,189 s each on 16 vCPUs (AMD EPYC, Intel Xeon).", "single points of a free atom or molecule in VASP, in several spin states (r²SCAN), 5 runs (2 to 4 atoms): 105 to 240 s each on 16 vCPUs (AMD EPYC, Intel Xeon).", "a leg of a r²SCAN trajectory in VASP, 38 runs (99 atoms): 1,311 to 5,511 s each on 16 vCPUs (AMD EPYC, Intel Xeon).", "single points in VASP (r²SCAN, r²SCAN+rVV10, PBEsol, RPBE), 2 runs (97 to 99 atoms): 376 to 944 s each on 16 vCPUs (AMD EPYC).", "single points of a free atom or molecule in VASP, in several spin states (r²SCAN, r²SCAN+rVV10, PBEsol, RPBE) (2 atoms): 151 s on 16 vCPUs (AMD EPYC).", "r²SCAN single point in VASP, with Bader's charges by critic2 (99 atoms): 239 s on 16 vCPUs (AMD EPYC).", "single points in VASP (r²SCAN, HSE06), 2 runs (97 to 99 atoms): 973 to 4,878 s each on 16 vCPUs (AMD EPYC).", "single points of a free atom or molecule in VASP, in several spin states (r²SCAN, HSE06) (2 atoms): 268 s on 16 vCPUs (AMD EPYC)."]}